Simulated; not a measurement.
{"formula": "Ca3Co2O7", "space_group": "Cmc2_1", "property": "electric field gradients and quadrupole couplings", "method": {"name": "r²SCAN+U (U = 2.3 eV on Co)", "program": "dft", "known_error": "In our tests on 74 crystals, none a known magnet or with a U, 83 quadrupole couplings lay typically 10% from the measured ones, but small ones can be far off, and in four salts with nearly degenerate d orbitals Fe's Mössbauer splittings were mostly 1.6 to 3 times too large."}, "notes": ["The gradients are for atoms at rest. Vzz is the tensor's principal value of largest size. A coupling is the size of eQVzz/h, for the isotope's tabulated quadrupole moment Q (Stone, IAEA, INDC(NDS)-0833, 2021). A site's number counts its element's sites in the structure's order.", "The gradients are those of the magnetic state, whose order, uneven filling of the orbitals or slight distortion can give a site a gradient or an asymmetry that the structure's symmetry forbids. Where it makes a site's atoms differ, the largest is given. An NQR line leaves out the hyperfine field of that order, which would split it.", "The remaining notes are on the crystal's structure and ground state.", "In our tests on oxides, the gap in r²SCAN with a U missed measured ones by 0.5 eV on average, and was about as often too wide as too narrow.", "r²SCAN+U can choose the wrong magnetic order, or give one to a crystal that really has none."], "caution": "Some of these results are doubtful; see the notes after them.", "values": {"sites": {"Ca1": {"Vzz_1e21_V_per_m2": 2.36, "asymmetry": 0.83, "isotope": "43Ca", "quadrupole_coupling_size_MHz": 2.33, "highest_NQR_line_MHz": 0.463}, "Ca2": {"Vzz_1e21_V_per_m2": -3.39, "asymmetry": 0.67, "isotope": "43Ca", "quadrupole_coupling_size_MHz": 3.35, "highest_NQR_line_MHz": 0.684}, "Co": {"Vzz_1e21_V_per_m2": -12.5, "asymmetry": 0.46, "Vzz_axis": "at 77° to its shortest bond (to O)", "isotope": "59Co", "quadrupole_coupling_size_MHz": 126, "highest_NQR_line_MHz": 26.5}, "O1": {"Vzz_1e21_V_per_m2": 13.7, "asymmetry": 0.08, "isotope": "17O", "quadrupole_coupling_size_MHz": 8.5, "highest_NQR_line_MHz": 2.55}, "O2": {"Vzz_1e21_V_per_m2": 13.6, "asymmetry": 0.08, "isotope": "17O", "quadrupole_coupling_size_MHz": 8.4, "highest_NQR_line_MHz": 2.52}, "O3": {"Vzz_1e21_V_per_m2": 14.1, "asymmetry": 0.04, "isotope": "17O", "quadrupole_coupling_size_MHz": 8.71, "highest_NQR_line_MHz": 2.61}, "O4": {"Vzz_1e21_V_per_m2": 11.0, "asymmetry": 0.13, "isotope": "17O", "quadrupole_coupling_size_MHz": 6.78, "highest_NQR_line_MHz": 2.03}}}, "structure": {"cell": {"a": 19.208, "b": 5.178, "c": 5.248}, "sites": [["Ca", "4a", 0, 0.2445, 0], ["Ca", "8b", 0.186, 0.2469, 0.0775], ["Co", "8b", 0.0972, 0.2497, 0.5409], ["O", "4a", 0, 0.314, 0.5539], ["O", "8b", 0.0847, 0.0418, 0.2435], ["O", "8b", 0.1088, 0.4602, 0.8371], ["O", "8b", 0.1946, 0.2105, 0.5423]], "relaxed_in": "r²SCAN+U (U = 2.3 eV on Co)", "starting_structure": "a calculated one from the Materials Project"}, "ground_state": {"method": "r²SCAN+U", "program": "dft", "energy_above_hull_meV_per_atom": 83, "magnetic_order": "antiferromagnetic"}, "notes_on_the_results": {"notes": ["By Löwdin's projections, Co's d orbitals hold 7.07 electrons, and dxy + dx²−y² − (dxz + dyz)/2 − dz² is −0.44, with z along the axis of Vzz. These counts move charge from anions to cations, so they compare only between sites with like neighbours, and to about 0.03 electron. A positive imbalance makes Vzz more positive, but uneven p orbitals, which aren't counted, often outweigh it.", "Where the asymmetry is near 1, Vzz's sign and axis say little.", "The remaining notes are on the crystal's structure and ground state.", "The electrons with a U may settle in several states, and this is the lowest that a search found in this cell."]}, "run_times": {"this_property": ["r²SCAN+U single point with electric field gradients (24 atoms, 189 k-points, spin-polarised): 4.1 min on 16 vCPUs (AMD EPYC).", "r²SCAN+U single point (24 atoms, 189 k-points, spin-polarised): 3.0 min on 16 vCPUs (AMD EPYC).", "Together these used 1.9 vCPU-hours."]}}